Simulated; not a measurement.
{"formula": "InAsSe3", "space_group": "C2/m", "property": "point defect", "of": {"defect": "interstitial H"}, "method": {"name": "r²SCAN+rVV10 supercell at one k-point, searched from several starting structures in PBEsol, corrected for its size, and set against HSE06's band edges", "program": "VASP 6.6.1, with our DFT code for the band edges and the permittivity, and pydefect 0.10.1 for the correction", "known_error": "Hydrogen's levels were 0.07 eV from measured ones on average in eight semiconductors; formation energies were 0.5 eV off for Schottky and Frenkel pairs, nearly all in halides, and a like calculation of neutral oxygen vacancies was 0.8 eV off."}, "notes": ["Charges from +1 to −1 were calculated, in a supercell of 50 atoms whose images lie 10.6 Å apart. There, at one mean-value k-point, away from Γ, VASP relaxed eleven defect structures with PBEsol, and then, with r²SCAN+rVV10, the best at each charge that the defect held. A relaxation stops, often at its first step in the second functional, once it is predicted to gain under 4 meV more in the first or 8 meV in the second, and that gain is counted. One that runs out of steps may have up to 50 meV left. The size correction (after Kumagai and Oba) uses a static permittivity of 5.8 to 12.4 by axis, from our DFT code's perturbation theory with r²SCAN. That functional gives this crystal a direct gap of only 0.45 eV, so the permittivity is a rough one, from a coarse k-mesh that avoids the points of high symmetry.", "H₂ is taken as no richer than at 1000 K and 1 bar, and all else is at 0 K.", "Only its likeliest places were calculated, so a lower one may have been missed. Only the nearest neighbours are listed, so longer bonds may be left out."], "caution": "The crystal's structure or ground state is in some doubt; see the notes after the results.", "values": {"host_band_gap_eV": 0.88, "stable_charges": [1, -1], "transition_levels": [{"charges": "+1/-1", "above_valence_band_eV": 0.6, "below_conduction_band_eV": 0.28}], "formation_energy_with_fermi_level_at_valence_band_top_eV": {"+1": 0.46, "-1": 1.66}, "formation_energy_with_fermi_level_in_mid_gap_eV": 0.9, "growth_for_these_energies": {"favours_the_defect": "most", "chemical_potentials_from_elements_at_0_K_eV": {"H": -0.71}, "in_equilibrium_with": ["H₂ gas at 1000 K and 1 bar"]}}, "structure": {"cell": {"a": 16.908, "b": 3.679, "c": 10.614, "beta": 117.26}, "sites": [["In", "4i", 0.1568, 0, 0.3894], ["As", "4i", 0.441, 0, 0.2337], ["Se", "4i", 0.1451, 0, 0.9233], ["Se", "4i", 0.3182, 0, 0.4097], ["Se", "4i", 0.4313, 0, 0.8148]], "relaxed_in": "r²SCAN+rVV10", "starting_structure": "a calculated one from the Alexandria database"}, "ground_state": {"method": "r²SCAN+rVV10", "program": "our DFT code", "energy_above_hull_meV_per_atom": 102, "magnetic_order": "none"}, "notes_on_the_results": {"notes": ["Aligned by the mean electrostatic potential, HSE06's valence-band top lies 0.20 eV below r²SCAN+rVV10's, and its conduction-band bottom 0.29 eV above r²SCAN+rVV10's, whose gap is 0.39 eV with the supercell's settings. Unless it is said below, a deep level stays put while those edges move, so its depth changes by that edge's shift.", "The level (+1/−1) takes more than one electron at once (negative U), and there the charge 0 lies 0.23 eV higher by a hydrogen-like estimate.", "At a charge of +1, it has 1 Se at 1.50 Å. At a charge of −1, it has 1 As at 1.56 Å.", "The remaining notes are on the crystal's structure and ground state.", "In r²SCAN+rVV10, a gap as narrow as this crystal's is often half the real one, or less."]}, "run_times": {"this_property": ["Our DFT code, r²SCAN single point, 2 runs (10 atoms): 11 s (36 k-points) and 21 s (144 k-points) on 4 vCPUs (AMD EPYC).", "Our DFT code, r²SCAN single point with band energies, 2 runs (10 atoms, 81 k-points): 9 s (bands at 52 k-points) and 15 s (bands at 132 k-points) on 16 vCPUs (AMD EPYC).", "Our DFT code, r²SCAN single point with band energies, 3 runs (10 atoms, 81 k-points, bands at 10 k-points): 13 to 17 s each on 4 vCPUs (AMD EPYC), summing to 44 s.", "Our DFT code, HSE06 single point with band energies (10 atoms, 81 k-points, bands at 8 k-points): 4.2 min on 16 vCPUs (AMD EPYC).", "Our DFT code, r²SCAN single point with band energies (10 atoms, 81 k-points, bands at 4 k-points): 19 s on 4 vCPUs (Intel Xeon).", "Our DFT code, r²SCAN DFPT permittivity and Born charges with their ground state (10 atoms, 36 k-points): 2.7 min on 16 vCPUs (AMD EPYC).", "Our DFT code, r²SCAN DFPT Γ-point phonons with their ground state (10 atoms, 36 k-points): 16 min on 16 vCPUs (Intel Xeon).", "pydefect, finite-size charge corrections, 11 runs: 3 s each on 4 vCPUs (AMD EPYC), summing to 33 s.", "Its runs, timed or not, include those on the perfect crystal, and any on an element, but not those behind its hull of competing phases."]}}